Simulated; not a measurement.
{"step": "Si(CH3)3(OC(CF3)(CHC(CF3)(O)))* → hfac* + Si(CH3)3*", "abbreviations": {"hfac": "hexafluoroacetylacetonate, C5HO2F6"}, "face": "Ru(0001)", "about": "Part of a network of reactions for the thermal atomic layer deposition of Ru on itself. The slab was cut from the crystal at rev-vdW-DF2's lattice (a = 2.711, c = 4.276 Å), and is 6.4 Å thick, with its lowest 50% of atoms held. In rev-vdW-DF2's tests of this slab with Cl, CO and an adatom, a finer k-mesh than the energies' moved an energy of adsorption by up to 0.01 eV (0.5%), a wider cell (where the site was the same) by 0.01 eV (0.6%), and more held layers by 0.07 eV (3.3%), where the percentages are of those energies' mean size.", "method": "Plane-wave PAW DFT in our DFT code. rev-vdW-DF2 made the structures and vibrations, from starts that learned potentials proposed, and r²SCAN+rVV10, optB88-vdW and RPBE are single points on those structures. optB88-vdW is close kin to rev-vdW-DF2, so their agreement shows little, and RPBE has no dispersion, so it binds large fragments too weakly. A star marks what is adsorbed. Each fragment is alone in its cell on a clean face, where a film that grows is crowded and rough. Energies are electronic, with no zero-point energy unless they say so. The slab is Ru100, with its lowest 50 atoms held, in a cell of 1.59 nm² by 25 Å, with a dipole correction. Its k-mesh is 2×2 shifted for structures and 3×3 shifted for energies, which are extrapolated from a Gaussian smearing of 0.2 eV. Each energy had a search for lower electronic states. rev-vdW-DF2's also tested for a magnet, and the other methods have spin only where it found one. Wavenumbers are with the slab held still, so by the reduced mass the stretch of a bond to one of its atoms is too low, by up to about half where that atom is much the lighter. Reactants and products are each at their lowest found, and apart, from runs that aren't among those timed here. For a metal complex that any cycle doses, a whole silane, H2, O2, O3 and N2O, that is only among the forms in which it lands from the gas. Free molecules and solids were relaxed in rev-vdW-DF2 too, in cells and meshes of their own, and each method has one cutoff for them and the slab. Atoms count as bonded within 1.22 times the sum of their covalent radii plus 0.1 Å, and hollows of different stacking aren't told apart.", "search": "The learned potential PET-MAD began 36 scans and 80 guesses with the bonds half made, and refined the lowest, which it also tried at 24 other places. Another learned potential climbed from 32 copies of the lowest tops. DFT tried 1 of the lowest paths, and a lower one may exist. Moves between sites and conformers are taken to be faster than the step. One calculator jumped between all these structures, which is the likely cause of any warning on its trajectory's energy.", "known_errors": ["Against 15 barriers of small molecules on Ru, Rh, Ir and NiAl, derived from measurements (three are those of functionals that match molecular beams, one of them RPBE), the mean absolute error was 0.41 eV (46% of the mean size) in rev-vdW-DF2, 0.50 (55%) in r²SCAN+rVV10, 0.35 (39%) in optB88-vdW and 0.16 (18%) in RPBE. On average rev-vdW-DF2 put the 7 from the gas 0.56 eV (77%) too low, the 5 splittings on the surface 0.29 eV (31%) too low and the 3 recombinations 0.28 eV (22%) too high. In rev-vdW-DF2, 29 differences between them of over 0.2 eV (0.87 on average) were 58% off, and 86% had the right sign. So rev-vdW-DF2 missed our pass mark (0.2 eV and 25%, with differences under 50% off and 85% right in sign). RPBE met it. Trends between faces are barely tested. No measured case had a halogen, a precursor or a large ligand, or was on Mo or a silicide.", "A random 162 steps were searched again on PET-MAD alone, about three times as hard and from another seed. In rev-vdW-DF2 its top was over 0.1 eV lower (about 14% of a typical barrier) in 24, and that much higher in 11. Only 10 of the lower ones were converged saddles that lead to the products, and those were at most 0.5 eV lower.", "As a test of the program alone, VASP made r²SCAN+rVV10 single points on the same structures for 1099 steps of smaller fragments without spin. Its barriers differed from our DFT code's by a mean 0.004 eV (0.6% of their mean size), and by at most 0.03."], "outcome": "The top is a saddle that was converged on DFT's forces, with a negative curvature along its mode. DFT relaxations from its two sides gave the structures before and after it. Those could stop at 0.05 eV/Å, so either may be a shelf and no true minimum.", "top_above_the_reactants_eV": {"rev-vdW-DF2": 0.92, "r²SCAN+rVV10": 0.96, "optB88-vdW": 1.1, "RPBE": 1.38, "range": "0.46 eV, 42% of their mean size (0.18 eV without RPBE)"}, "top_above_the_free_molecule_eV": {"rev-vdW-DF2": -1.87, "r²SCAN+rVV10": -2.57, "optB88-vdW": -1.73, "RPBE": 1.58, "range": "4.15 eV, 214% of their mean size (0.84 eV without RPBE)", "signs": "differ, but only by RPBE's"}, "reaction_energy_eV": {"rev-vdW-DF2": -0.01, "r²SCAN+rVV10": -0.06, "optB88-vdW": 0.21, "RPBE": 0.04, "range": "0.27 eV, of values near zero (0.27 eV without RPBE)", "signs": "differ"}, "rates": {"about": "By transition-state theory, at kT/h over the highest in free energy of the top and the two sides, with no tunnelling, diffusion or count of equivalent paths. Where two fragments meet, a constant is per site, and is to be multiplied by both coverages. The adsorbate's atoms vibrate harmonically on a rigid slab, with imaginary modes and those under 50 cm⁻¹ raised to that, which understates the entropy of what is loosely bound.", "°C": [200, 300, 400], "forward": {"rev-vdW-DF2_zero_point_change_to_the_top_eV": -0.05, "rev-vdW-DF2_prefactor_over_the_top_at_300_°C_per_s": "5.6e+11", "log10_rate_constant_per_s": {"rev-vdW-DF2": [2.5, 4.1, 5.3], "r²SCAN+rVV10": [2.1, 3.8, 5.0], "optB88-vdW": [0.6, 2.5, 3.9], "RPBE": [-2.4, 0.1, 1.8], "range": [4.9, 4.0, 3.5], "range_without_RPBE": [1.9, 1.6, 1.4]}}, "backward": {"rev-vdW-DF2_zero_point_change_to_the_top_eV": 0.0, "rev-vdW-DF2_prefactor_over_the_top_at_300_°C_per_s": "7.9e+11", "log10_rate_constant_per_s": {"rev-vdW-DF2": [2.0, 3.7, 4.9], "r²SCAN+rVV10": [1.1, 3.0, 4.3], "optB88-vdW": [2.5, 4.1, 5.3], "RPBE": [-2.4, 0.1, 1.9], "range": [4.9, 4.0, 3.4], "range_without_RPBE": [1.4, 1.1, 1.0]}}, "from_the_gas": {"about": "Of an ideal gas that is trapped at every collision, and then either leaves or takes this step, on 15 sites a nm².", "collisions_per_site_and_s_at_10_Pa": [4800.0, 4400.0, 4000.0], "log10_chance_per_collision": {"rev-vdW-DF2": [0.0, 0.0, 0.0], "r²SCAN+rVV10": [0.0, 0.0, 0.0], "optB88-vdW": [0.0, 0.0, 0.0], "RPBE": [-25.1, -22.3, -20.2], "range": [25.1, 22.3, 20.2], "range_without_RPBE": [0.0, 0.0, 0.0]}}}, "in_rev-vdW-DF2": {"apart": {"Si(CH3)3(OC(CF3)(CHC(CF3)(O)))*": "O to 1 Ru; C to 1 Ru (×3); O to 2 Ru", "Si(CH3)3*": "C to 1 Ru (×2); Si to 3 Ru", "hfac*": "O to 2 Ru (×2); C to 1 Ru (×2); C to 2 Ru"}, "along_the_path": {"before": {"eV_against_the_top_on_the_structures_mesh": -0.73, "parting_Si5–O14_Å": 1.75, "bonded": "O to 1 Ru (×2); C to 1 Ru (×3)"}, "top": {"eV_against_the_top_on_the_structures_mesh": 0.0, "parting_Si5–O14_Å": 2.13, "bonded": "C to 1 Ru (×5); H to 1 Ru (×2); Si to 3 Ru; O to 1 Ru (×2)"}, "after": {"eV_against_the_top_on_the_structures_mesh": -0.13, "parting_Si5–O14_Å": 2.67, "bonded": "C to 1 Ru (×4); Si to 3 Ru; O to 2 Ru (×2); C to 2 Ru"}}, "at_the_top": {"bonds_to_the_slab_Å": {"C1–Ru(s)": [2.46], "H2–Ru(s)": [1.96], "Si5–Ru(s)": [2.6, 2.9, 2.98], "C6–Ru(s)": [2.5], "H9–Ru(s)": [1.95], "O14–Ru(s)": [2.18], "C15–Ru(s)": [2.12], "C16–Ru(s)": [2.31], "C18–Ru(s)": [2.16], "O19–Ru(s)": [2.15]}, "own_bonds_Å": {"C1–H2": 1.15, "C1–Si5": 1.94, "Si5–C6": 1.92, "C6–H9": 1.15, "Si5–C10": 1.9, "Si5–O14": 2.13, "O14–C15": 1.42, "C15–C16": 1.47, "C16–C18": 1.44, "C18–O19": 1.37, "C18–C20": 1.52, "C20–F21": 1.35, "C20–F22": 1.35, "C20–F23": 1.38, "C15–C24": 1.53, "C24–F25": 1.36, "C24–F26": 1.36, "C24–F27": 1.36}, "bader_charge_e": -1.13, "bader_charges_e": {"C1": -0.72, "Si5": 2.42, "C6": -0.73, "C10": -0.66, "O14": -1.07, "C15": 0.38, "C16": -0.12, "C18": 0.49, "O19": -1.04, "C20": 1.7, "F21": -0.62, "F22": -0.64, "F23": -0.64, "C24": 1.72, "F25": -0.62, "F26": -0.64, "F27": -0.64}, "work_function_eV": {"clean": 5.29, "with_it": 4.95}, "d_band_centre_of_the_bonded_atoms_when_clean_eV": -1.46, "largest_move_of_a_slab_atom_Å": 0.12, "wavenumbers_cm-1": "65i 41 56 57 67 74 84 90 102 111 148 157 181 186 198 208 230 239 244 248 260 267 301 315 331 347 366 378 393 431 451 492 511 543 553 558 599 610 644 654 676 680 719 721 733 748 766 774 821 823 868 941 963 1019 1044 1074 1082 1144 1167 1202 1248 1249 1256 1265 1283 1311 1396 1403 1411 1413 1431 2384 2394 2935 2945 2956 3024 3029 3030 3054 3070", "structure_Å": "C1 0.00 0.00 2.49; H2 -0.57 0.61 1.71; H3 -0.80 -0.57 2.98; H4 0.36 0.81 3.15; Si5 1.51 -1.21 2.39; C6 3.07 -0.09 2.55; H7 3.88 -0.70 2.98; H8 2.76 0.69 3.26; H9 3.61 0.56 1.78; C10 1.45 -1.89 4.16; H11 0.89 -1.18 4.78; H12 2.47 -1.97 4.56; H13 0.97 -2.87 4.25; O14 2.78 -2.84 1.87; C15 2.64 -4.24 2.01; C16 1.29 -4.81 2.13; H17 1.29 -5.81 2.57; C18 -0.02 -4.18 2.11; O19 -0.24 -2.84 2.00; C20 -1.07 -4.84 3.00; F21 -1.02 -4.35 4.26; F22 -0.94 -6.18 3.09; F23 -2.35 -4.59 2.55; C24 3.62 -4.77 3.05; F25 3.30 -4.36 4.31; F26 3.64 -6.12 3.08; F27 4.89 -4.34 2.83; Ru(s) 0.21 -0.08 0.05; Ru(s) 1.64 -2.39 0.07; Ru(s) 2.97 -0.06 0.05; Ru(s) 2.94 -4.81 -0.01; Ru(s) 0.22 -4.86 0.07; Ru(s) -1.09 -2.49 0.05"}}, "notes": ["Si(CH3)3(OC(CF3)(CHC(CF3)(O)))* is taken as it lands from the gas, with no full bond from its Si to the slab. A form with one may be much lower, and may be the one in which it lands on another face.", "Whatever has over nine atoms other than H is in a wider cell than the rest. Each energy is taken against its own cell's clean slab.", "In RPBE the reactant lies above the free molecule at this structure, so that method's rates here mean little."], "run_times": ["a search for a fragment's poses with the learned potential PET-MAD (127 atoms): 1,736 s on 16 vCPUs (Intel Xeon).", "a search for a step's saddles with the learned potential PET-MAD (127 atoms): 7,079 s on 16 vCPUs (Intel Xeon).", "rev-vdW-DF2 search for a saddle and its ends in our DFT code, with the learned potential PET-MAD choosing the steps (127 atoms): 3,492 s on 16 vCPUs (Intel Xeon).", "rev-vdW-DF2 relaxation of a slab in our DFT code (100 atoms): 82 s on 16 vCPUs (AMD EPYC).", "rev-vdW-DF2 single point on a slab in our DFT code, with a search for lower electronic states, 2 runs (100 atoms): 47 to 779 s each on 16 vCPUs (AMD EPYC).", "r²SCAN+rVV10 single point on a slab in our DFT code, with a search for lower electronic states, 2 runs (100 to 127 atoms): 266 to 840 s each on 16 vCPUs (AMD EPYC, Intel Xeon).", "optB88-vdW single point on a slab in our DFT code, with a search for lower electronic states, 2 runs (100 to 127 atoms): 78 to 131 s each on 16 vCPUs (AMD EPYC).", "RPBE single point on a slab in our DFT code, with a search for lower electronic states, 2 runs (100 to 127 atoms): 54 to 254 s each on 16 vCPUs (AMD EPYC, Intel Xeon).", "searches for saddles and their ends with a learned potential, and not DFT (127 atoms): 34 s on one shared H100.", "a run of our DFT code that needed more memory (127 atoms): 1,911 s on 16 vCPUs (Intel Xeon).", "rev-vdW-DF2 single point on a slab in our DFT code, with a search for lower electronic states (127 atoms): 489 s on 32 vCPUs (AMD EPYC).", "rev-vdW-DF2 force constants of an adsorbate by finite differences in our DFT code, 5 runs (127 atoms): 1,962 to 5,729 s each on 16 vCPUs (Intel Xeon)."]}